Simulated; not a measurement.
{"formula": "InSn2Br5", "space_group": "I4/mcm", "property": "lattice thermal conductivity", "of": {"temperature_K": 600}, "method": {"name": "the phonons' Boltzmann equation with three-phonon, four-phonon and isotope scattering, and wave-like tunnelling between branches, on forces from r²SCAN+rVV10", "program": "The DFT code, phono3py 4.13 and FourPhonon 1.3, with our own scripts for the force constants", "known_error": "In our tests near 300 K, some in PBEsol, crystals that were too anharmonic for this method or had imaginary modes came out at 0.3 to 4 times the measured value."}, "notes": ["The crystal is taken as perfectly ordered, and any mixing of its elements on one kind of site, as in a solid solution, would usually lower the conductivity, and greatly if their masses differ widely.", "An element's sites are numbered in the order in which the structure lists them.", "Wavevectors q are in the reciprocal axes of the conventional cell.", "The values leave out spin–orbit coupling.", "The remaining notes are on the crystal's structure and ground state.", "The gap of a halide in r²SCAN+rVV10 is typically 25 to 35% too narrow, by our tests."], "caution": "Some of these results are doubtful; see the notes after them.", "structure": {"cell": {"a": 8.277, "c": 14.22}, "sites": [["In", "4a", 0, 0, 0.25], ["Sn", "8h", 0.1742, 0.6742, 0], ["Br", "4c", 0, 0, 0], ["Br", "16l", 0.1605, 0.6605, 0.3602]], "relaxed_in": "r²SCAN+rVV10", "starting_structure": "a calculated one from the Materials Project"}, "values": {"conductivity_W_per_m_K": null}, "ground_state": {"method": "r²SCAN+rVV10", "program": "dft", "energy_above_hull_meV_per_atom": 0, "magnetic_order": "none"}, "notes_on_the_results": {"notes": ["The conductivity isn't settled, since in displacements as large as thermal motion's at 600 K the cubic forces are 35.2% of the harmonic ones, and we trust force constants of the lattice at rest only up to 30%. The fitted force constants give no imaginary phonon.", "Its phonons' widths are on average 81.7% of their frequencies, counting none as over 100%, where we trust this perturbation theory only up to 8%. Without four-phonon scattering, whose calculated rates are unsure once they are so high, the mean width would be 45.8%. The solution itself came to 0.25 W/(m K), as a mean over directions. That and the figures below may be far off, and count as no values. In our tests, crystals that were too anharmonic mostly came out at 0.4 to 0.9 times their measured conductivities, but CuI at 4 times. The force constants were fitted to the forces in 68 randomly displaced supercells, with Born charges found by perturbation theory with r²SCAN.", "By direction, the solution came to 0.29 W/(m K) in the plane of a and b, and 0.18 along c.", "The heat capacity is 1.36 MJ/(m³ K). In displacements as large as classical thermal motion's, the cubic forces are 35% of the harmonic ones. The strongest bonds set that figure, which says little of a loosely held atom. Over all the modes, most of which carry little heat, the phonons' widths are on average 81.7% of their frequencies, and would be 45.8% without four-phonon scattering. Four-phonon collisions make 52% of the scattering of those that carry the heat.", "Half of the heat is carried by phonons below 86 cm⁻¹, and nine tenths below 159, in a spectrum that reaches 185. Half is carried by free paths of over 0.07 nm, in modes that hold 9.2% of the heat capacity. Half is carried by phonons that are faster than 0.82 km/s, and half by those that live longer than 0.10 ps. These medians follow whichever modes still carry the heat, so more scattering can raise them.", "By frequency, in steps of 20 cm⁻¹ from zero, the shares of the heat are 8, 11, 12, 14, 11, 7, 9, 17 and 9%, with 1% above 180. By branch, counted from the lowest at each wavevector, the first 6 carry 3, 6, 1, 1, 1 and 2%, and the other 42 together 86%.", "These are the 8 modes with the largest shares of the heat on this mesh of 490 wavevectors, each with its number of equivalent wavevectors, its frequency, speed and lifetime, and their joint share: branch 2 at q = (1/7, 1/7, 0), ×4, 11 cm⁻¹, 1.2 km/s, 1.2 ps, 2.2%; branch 46 at q = (4/7, 2/7, 1/5), ×16, 158 cm⁻¹, 1.5 km/s, 0.13 ps, 0.9%; branch 46 at q = (3/7, 1/7, 1/5), ×16, 153 cm⁻¹, 1.6 km/s, 0.12 ps, 0.9%; branch 46 at q = (3/7, 2/7, 3/5), ×16, 155 cm⁻¹, 1.4 km/s, 0.14 ps, 0.9%; branch 47 at q = (2/7, 1/7, 4/5), ×16, 172 cm⁻¹, 1.6 km/s, 0.10 ps, 0.7%; branch 45 at q = (3/7, 1/7, 2/5), ×16, 151 cm⁻¹, 1.4 km/s, 0.13 ps, 0.7%; branch 1 at q = (2/7, 0, 1/5), ×8, 16 cm⁻¹, 0.99 km/s, 0.38 ps, 0.6%; branch 46 at q = (3/7, 2/7, 2/5), ×16, 152 cm⁻¹, 1.3 km/s, 0.12 ps, 0.6%. The modes nearest Γ also stand for the longer waves that the mesh misses, so their shares, and those of the lowest frequencies, depend on the mesh. The four-phonon rates are sampled at random, so the lifetime and share of a mode that is scattered mostly that way can be far off.", "It would be 10% higher without four-phonon scattering, the same with one isotope of each element, and the same by relaxation times, which treat every collision as resisting the flow. Tunnelling between modes gives 96% of it, or 0.24 W/(m K), which is left out of the shares of the heat above. In grains of 100 nm, whose walls scatter every phonon, it is 0.25 W/(m K), or 100% as much. That includes 0.24 W/(m K) of tunnelling, which was calculated again with the walls' scattering added to the modes' widths. Of the heat in those grains, tunnelling aside, half is carried below 86 cm⁻¹ and nine tenths below 159, and the lowest three branches carry 10%. With tunnelling, the conductivity within such a grain is 0.29 W/(m K) along a, 0.29 along b and 0.18 along c. Tunnelling isn't calculated again for the mean values without four-phonon scattering and with one isotope of each element, but is held at 0.24 W/(m K).", "By the fitted force constants, the lowest optical mode at Γ is 8 cm⁻¹, moving the atoms mostly perpendicular to c, with 47% of its kinetic energy on Br (29% on Br2 and 18% on Br1), 42% on Sn and 11% on In; and the lowest mode of the waves that double the cell, at q = (1/2, 1/2, 0), is 5 cm⁻¹, moving the atoms mostly perpendicular to c, with 85% of its kinetic energy on Sn and 12% on In. Under 40 cm⁻¹ the fit can be off by tens of cm⁻¹, and can hide a weak instability. A mode can be low because its atoms are heavy, so these shares needn't show which atom is held most loosely.", "At 600 K its phonons are strongly damped. Heat then also shifts their frequencies, which is left out, and can change the value by a third or more.", "Its harmonic spectrum, by frozen waves, leaves it unsettled whether any mode is imaginary. The lowest came out at 5i cm⁻¹ at Γ."]}, "run_times": {"this_property": ["Drawing of randomly displaced supercells: 1 s on 4 vCPUs (Intel Xeon).", "r²SCAN+rVV10 single point, 68 runs: from 8 s (64 atoms, 2 k-points) to 25 s (80 atoms, 4 k-points) on 16 vCPUs, summing to 17 min.", "r²SCAN+rVV10 single point, 4 runs: from 16 s (48 atoms, 2 k-points) to 24 s (64 atoms, 1 k-point) on 4 vCPUs (AMD EPYC), summing to 79 s.", "r²SCAN DFPT permittivity and Born charges with their ground state (16 atoms, 32 k-points, further k-points of its own for the field's response): 27 s on 16 vCPUs (AMD EPYC).", "phono3py and FourPhonon, phonon Boltzmann transport with three-phonon scattering and randomly sampled four-phonon processes, after a fit of force constants to given forces (16 atoms, 490 three-phonon q-points): 3.6 min on 16 vCPUs (Intel Xeon).", "Together these used 5.6 vCPU-hours."]}}